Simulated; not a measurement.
{"film": "amorphous In–Zn oxide (In:Zn = 5:1)", "defect": "one added O", "method": "Plane-wave PAW DFT in our DFT code, at the one k-point (¼, ¼, ¼) and at the film's own fixed lattice. r²SCAN found the structures, with the middle of a smooth cutoff at 330 eV in the searches and then at 540 eV. HSE06, DD-PBE0 and HISS are single points at those structures, at 510 eV. DD-PBE0 has 1/ε∞ = 0.244 of exact exchange, by the film's calculated ε∞, and HISS is a double range-separated hybrid. An even number of electrons was relaxed without spin, and then tested for a lower magnetic state in r²SCAN, but in the hybrids only at a peroxide's saddles with a narrow gap. \"HSE06, relaxed\" is no single point, but has each structure converged again in HSE06. At each charge DFT relaxed starting structures about the site. Where a first round of those gave a form of the wanted sort, with an even number of electrons, a learned potential proposed more. The lowest form of that sort was taken, which needn't be the lowest in the cell. Where hops were searched, it then settled, step by step, into any lower minimum that it reaches with its charge kept, either over less than 0.2 eV or, if that minimum is no hop away, by a way no higher than its lowest hop. The film wasn't annealed about it. At −2 the added O is an oxide ion like the rest, and is taken to be the one that is left over when all O are matched to the perfect film's sites by the least movement. At 0 two O are bonded, as a peroxide. The first starts lay within about 3.5 Å of the chosen O, and were followed wherever they relaxed to. The charge −1, which has one hole within 4.2 Å of the added O, was searched from their forms. A single hole counts as trapped if two atoms have at least 0.45 of its spin in r²SCAN, by Hirshfeld's moments. r²SCAN tends to spread a hole, and to distort the film too little about it. It may find none where a hybrid would, and the hybrids' single points may bind one too weakly. That, or a missed form, would make the correlation energy U too low. So a hole was also relaxed in HSE06 directly, with the metals pushed back from one O near the defect, and the spin set there. It began from r²SCAN's lowest minimum, or from the form with no hole, and r²SCAN's starts may include its result. In \"HSE06, relaxed\", levels and comparisons between sites take the lower of the two forms, unless that hole went over 4.2 Å away. Where it's over 0.1 eV the lower, those comparisons leave out the other methods' values that involve this charge, as a film's means always do. They leave out those values in every method where HSE06's hole didn't stay at the defect, and r²SCAN's lies over 0.2 eV above one that spread or went elsewhere. A formation energy has the Fermi level at the same method's conduction edge, counts O from ½O₂ at rest, and has Kumagai and Oba's correction for a charge's images. A level (q/q′) is the Fermi level at which those charges' lowest forms tie. Unless they say otherwise, levels are counted from the same method's conduction edge in the perfect cell, with its atoms at rest, so a positive one is in the band. The valence edge is that cell's highest filled level, and a level under it means that the holes would rather be in the band. Two charges' forms may lie at different places, and what is calculated from both then includes the energy of that move. A site that has no such form, as one that traps nothing, has no value. Two sites that lead to one form count once. Each quantity is over the sites that have it in all the methods shown, if there are at least four, and a method that lacks over a fifth of its sites isn't shown. Any groups are by the metals about the defect's anion, or for a level or a filling about the O that was taken out.", "film's_making": "The film is modelled by 7 cubic, periodic and stoichiometric cells of 174 atoms, with no surface and no hydrogen of their own. A learned potential cooled each from a melt, at 30 K/ps from 1,900 to 700 K, at no pressure. Most compositions were cooled more slowly, but those like this one then tend to crystallise. 1 more of this film's cells was dropped for beginning to crystallise. r²SCAN relaxed the cells to zero pressure, though a cube keeps a shear stress of about 1 GPa, and aged them: it put a vacancy (neutral, and +2) or a proton at each O, or a hydride beside each metal atom, relaxed, undid that and relaxed again, and kept any form that was over 0.04 eV lower with no O–O or metal–metal bond. A wider search can still find lower ones. A sputtered or ALD film isn't made so, and its structure may differ.", "known_errors": {"levels": "At 30 sites of ten such defects in three compositions, r²SCAN's search was repeated with up to twice the starts and other random shakes. Of their 55 forms, 51 kept their energy within 0.05 eV. The other four differed by 0.3 to 0.5 eV (20 to 35% of r²SCAN's mean gap), two each way, so a search can miss a lower form. In cells four times as large, relaxed again in r²SCAN at the lower cutoff and with no new search, 55 formation energies moved by 0.13 eV, and 39 levels by 0.12 (root mean squares; both about 9% of that gap). Those of charged added O, of two holes and of two trapped electrons moved by up to 0.5. At the same structures, 16 r²SCAN levels differed in VASP by 0.04 eV, and 47 formation energies by 0.08 (root mean squares; 3 and 6% of that gap). From each method's conduction edge, 27 two-electron levels of added O, and of N, F or Cl in an O's place, lay on average 0.60 eV higher in r²SCAN than in the RPA with G₀W₀'s edge, and 0.42 higher in HSE06 (20 and 14% of G₀W₀'s gap). DD-PBE0's and HISS's differed from the RPA's by 2 and 4% of it (root mean squares)."}, "lab_check": {"levels": "No energy or level of this defect in an amorphous film was compared with a measurement, so those and their trends with composition are unchecked. We found no sound measured energy of a peroxide of In, Ga or Zn. In crystals, the enthalpies of making Li₂O₂, SrO₂ and BaO₂ from their metals' oxides and O₂ were compared with measured ones, at 298 K and with r²SCAN's harmonic modes. HSE06's were too high by 0.29 eV for each added O (a root mean square; 49% of their size), which misses our bar of 0.2 eV, DD-PBE0's by 49%, HISS's by 41% and r²SCAN's by 27%. HSE06's changes between metals were off by 17% of the measured changes, within our bar of 50%. HSE06's gap of amorphous InGaZnO₄ is 21% under measured ones, and DD-PBE0's and HISS's are 8 to 9% over."}, "density_g/cm³": 6.63, "sites": "14 in 7 cells, each an O that was chosen at random, apart from its cell's others", "of_which_are_in_a_lower_form_of_their_cell,_to_which_the_defect_led,_and_needn't_be_typical": 4, "of_which_had_their_hops_searched,_and_so_could_settle_lower": 14, "mean_gap_eV": {"r²SCAN": 0.87, "HSE06": 1.89, "DD-PBE0": 2.52, "HISS": 2.79, "HSE06, relaxed": 1.97}, "sites_with_a_form_from_r²SCAN's_search,_by_charge": {"0": 14, "−1": 14, "−2": 14}, "sites_with_both_even_charges,_by_the_stablest_at_the_conduction_edge": {"r²SCAN": {"−2": 13, "−1": 1}, "HSE06": {"−2": 14}, "DD-PBE0": {"−2": 14}, "HISS": {"−2": 14}, "HSE06, relaxed": {"−2": 14}}, "the level (0/−2) from the conduction edge, in eV": {"sites": 14, "mean": {"r²SCAN": -0.34, "HSE06": -0.42, "DD-PBE0": -0.71, "HISS": -0.85}, "standard_deviation": {"r²SCAN": 0.09, "HSE06": 0.09, "DD-PBE0": 0.09, "HSE06, relaxed": 0.09}, "least": {"HISS": -1.16, "HSE06, relaxed": -0.6}, "most": {"HSE06": -0.29, "DD-PBE0": -0.58, "HISS": -0.68, "HSE06, relaxed": -0.33}}, "the level (0/−1) from the conduction edge, in eV": {"sites": 14, "mean": {"HSE06, relaxed": -0.02}, "least": {"HSE06, relaxed": -0.78}, "most": {"HSE06, relaxed": 0.39}}, "the level (−1/−2) from the conduction edge, in eV": {"sites": 14, "mean": {"HSE06, relaxed": -0.91}}, "the level (0/−2) over the valence edge, in eV": {"sites": 14, "mean": {"r²SCAN": 0.53, "HSE06": 1.46, "DD-PBE0": 1.81, "HISS": 1.94, "HSE06, relaxed": 1.5}, "standard_deviation": {"r²SCAN": 0.13, "HSE06, relaxed": 0.15}, "least": {"HISS": 1.65}, "most": {"r²SCAN": 0.81, "HSE06": 1.74, "DD-PBE0": 2.08, "HISS": 2.25, "HSE06, relaxed": 1.79}}, "the level (0/−1) over the valence edge, in eV": {"sites": 14, "mean": {"HSE06, relaxed": 1.95}, "most": {"HSE06, relaxed": 2.51}}, "the level (−1/−2) over the valence edge, in eV": {"sites": 14, "mean": {"HSE06, relaxed": 1.06}, "most": {"HSE06, relaxed": 1.65}}, "the correlation energy U, which is the second electron's level less the first's, in eV": {"sites": 14, "mean": {"HSE06, relaxed": -0.89}, "least": {"HSE06, relaxed": -1.67}}, "the formation energy at charge 0, in eV": {"sites": 14, "mean": {"r²SCAN": 0.53, "HSE06": 0.68, "HISS": 0.54}, "standard_deviation": {"r²SCAN": 0.22, "HSE06, relaxed": 0.2}, "least": {"r²SCAN": 0.08, "HSE06": 0.37, "DD-PBE0": 0.35, "HSE06, relaxed": 0.37}, "most": {"r²SCAN": 0.93, "HSE06": 1.03, "DD-PBE0": 1.03, "HISS": 1.02, "HSE06, relaxed": 1.02}}, "the formation energy at charge −1, in eV": {"sites": 14, "mean": {"HSE06, relaxed": 0.66}, "least": {"HSE06, relaxed": 0.22}, "most": {"HSE06, relaxed": 1.14}}, "the formation energy at charge −2, in eV": {"sites": 14, "mean": {"r²SCAN": -0.15, "HSE06": -0.17, "HISS": -1.16, "HSE06, relaxed": -0.25}, "HSE06's_mean_by_the_metals": {"In3": "-0.41 at 3 sites", "In3Zn": "-0.12 at 3 sites", "In4": "-0.01 at 4 sites"}}}